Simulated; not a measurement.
{"formula": "GdAg2In", "space_group": "Fm-3m", "property": "surface energy and work function", "of": {"face": "(1 1 1)", "terminations": ["Gd, with Ag at 1.01 Å beneath it as cut", "Ag, with In at 1.01 Å beneath it as cut"]}, "method": {"name": "r²SCAN on a slab", "program": "dft", "known_error": "In our r²SCAN tests on four faces of Fe and Ni, work functions were 0.25 to 1.0 eV too low, and Fe's mean surface energy matched measurement; other magnets' are untested."}, "notes": ["The slab was started in the crystal's magnetic order, and no other was tried at the face.", "The surface stress is rough: in our test on one face of a metal, it went from 0.8 to 1.9 N/m with the mesh and the thickness.", "The moments are sizes, for each element's outermost atoms, however deep those lie. Each is within a sphere whose radius is about 0.4 of its atom's shortest bond, so a change in that bond at the face changes the value by that alone.", "The cut breaks 18.9 Gd–Ag (3.03 Å), 14.2 Ag–Ag (3.50 Å), 14.2 Gd–In (3.50 Å) and 9.4 Ag–In (3.03 Å) bonds per nm², for the two new faces together.", "The slab's two sides differ, so its energy and stress are their means, and any pair of numbers is in the order of the terminations.", "The slab is bare and stoichiometric. A learned potential (PET-OMat, with Tb for Gd) chose its cut and starting positions, from which r²SCAN relaxed it, with its middle held. A reconstruction may have been missed, and no other thickness was tried.", "The remaining notes are on the crystal's structure and ground state.", "r²SCAN can choose the wrong magnetic order in a metal."], "caution": "Some of these results are doubtful; see the notes after them.", "values": {"mean_surface_energy_J_per_m2": 1.13, "work_function_eV": [2.6, 3.9], "mean_tensile_surface_stress_averaged_over_directions_N_per_m": 1.9, "outer_atoms_move_out_from_slab_middle_A": [{"Gd": -0.14}, {"Ag": -0.15}], "moment_within_spheres_of_topmost_atoms_μB": [{"Gd": 7.15}, {"Gd": 7.09}], "their_moment_within_spheres_in_the_crystal_μB": [{"Gd": 7.13}, {"Gd": 7.13}]}, "structure": {"cell": {"a": 6.994}, "sites": [["Gd", "4a", 0, 0, 0], ["Ag", "8c", 0.25, 0.25, 0.25], ["In", "4b", 0.5, 0.5, 0.5]], "relaxed_in": "r²SCAN", "starting_structure": "a measured one from the Crystallography Open Database", "slab": {"atoms": 16, "thickness_A": 16.2, "surface_cell": {"a": 4.95, "b": 4.95, "gamma": 120.0}}}, "ground_state": {"method": "r²SCAN", "program": "dft", "energy_above_hull_meV_per_atom": 0, "magnetic_order": "antiferromagnetic"}, "notes_on_the_results": {"notes": ["Relaxing moves Ag atoms by up to 1.1 Å, so the values are of a face that has rearranged, and may no longer end as it was cut.", "Another cut of this face gives 1.18 J/m², as the mean of its two sides.", "Another cut of this face gives 1.24 J/m²."]}, "run_times": {"this_property": ["The learned potential PET-OMat, first guess at the structure, which DFT may not use (8 atoms): 7 s on 4 vCPUs (AMD EPYC).", "The learned potential PET-OMat, screening and relaxations of candidate slabs, 3 runs (at most 96 atoms): from 20 s (1 face) to 2.2 min (8 faces) on 16 vCPUs, summing to 3.0 min.", "r²SCAN relaxation in a fixed cell, 6 runs (spin-polarised, cell with vacuum): from 40 s (16 atoms, 64 k-points, 5 steps) to 3.8 min (32 atoms, 40 k-points, 4 steps) on 16 vCPUs, summing to 12 min.", "r²SCAN single point, 10 runs (spin-polarised): from 20 s (8 atoms, 1,089 k-points) to 3.0 min (32 atoms, 77 k-points, cell with vacuum) on 16 vCPUs (AMD EPYC), summing to 15 min.", "Together these used 7.9 vCPU-hours.", "These runs were for 6 cuts of its faces together."]}}